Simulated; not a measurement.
{"formula": "LaAg2In", "space_group": "Fm-3m", "property": "surface energy and work function", "of": {"face": "(1 1 0)", "termination": "LaAg2In, with LaAg2In at 2.55 Å beneath it as cut"}, "method": {"name": "r²SCAN on a slab", "program": "dft", "known_error": "In our r²SCAN tests, work functions were 0.2 eV too low on average and up to 0.7 (37 faces of 16 crystals), and five elements' mean surface energies within 21% of measurement; compounds' are untested."}, "notes": ["The surface stress is rough: in our test on one face of a metal, it went from 0.8 to 1.9 N/m with the mesh and the thickness.", "The cut breaks 10.9 Ag–Ag (3.60 Å), 10.9 Ag–In (3.12 Å), 10.9 La–Ag (3.12 Å) and 10.9 La–In (3.60 Å) bonds per nm², for the two new faces together.", "The slab is bare and stoichiometric. A learned potential (PET-OMat) chose its cut and starting positions, from which r²SCAN relaxed it, with its middle held. A reconstruction may have been missed, and no other thickness was tried."], "values": {"surface_energy_J_per_m2": 0.98, "work_function_eV": 3.38, "tensile_surface_stress_averaged_over_directions_N_per_m": 1.5, "outer_atoms_move_out_from_slab_middle_A": {"La": 0.04, "Ag": 0.12, "In": -0.15}}, "structure": {"cell": {"a": 7.202}, "sites": [["La", "4a", 0, 0, 0], ["Ag", "8c", 0.25, 0.25, 0.25], ["In", "4b", 0.5, 0.5, 0.5]], "relaxed_in": "r²SCAN", "starting_structure": "a measured one from the Crystallography Open Database", "slab": {"atoms": 24, "thickness_A": 15.3, "surface_cell": {"a": 5.09, "b": 7.2, "gamma": 90.0}}}, "ground_state": {"method": "r²SCAN", "program": "dft", "energy_above_hull_meV_per_atom": 15, "magnetic_order": "none"}, "run_times": {"this_property": ["The learned potential PET-OMat, first guess at the structure, which DFT may not use (4 atoms): 9 s on 4 vCPUs (AMD EPYC).", "The learned potential PET-OMat, screening and relaxations of candidate slabs, 3 runs (at most 112 atoms): from 25 s (1 face) to 78 s (8 faces) on 16 vCPUs, summing to 2.3 min.", "r²SCAN relaxation in a fixed cell, 5 runs (cell with vacuum): from 21 s (16 atoms, 64 k-points, 4 steps) to 98 s (32 atoms, 40 k-points, 5 steps) on 16 vCPUs (AMD EPYC), summing to 4.6 min.", "r²SCAN single point, 6 runs: from 20 s (16 atoms, 121 k-points, cell with vacuum) to 88 s (32 atoms, 77 k-points, cell with vacuum) on 16 vCPUs (AMD EPYC), summing to 4.4 min.", "r²SCAN single point, 4 runs: from 39 s (4 atoms, 2,178 k-points) to 77 s (4 atoms, 2,288 k-points) on 4 vCPUs (AMD EPYC), summing to 3.7 min.", "Together these used 3.3 vCPU-hours.", "These runs were for 5 cuts of its faces together."]}}